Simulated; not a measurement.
{"material": "amorphous Sb₅₈Ge₅S₃₇", "nominal_atomic_percent": {"Ge": 5.0, "S": 37.0, "Sb": 58.0}, "how_its_cells_were_made": "A learned potential (a NEP) cooled 6 melts of about 100 atoms (starting temperature 1200 K) at 0.7 K/ps, under 0.3 GPa, and another, PET-MAD, annealed them. VASP, in r²SCAN+rVV10 without spin, then relaxed each glass's atoms and volume at 0 K. The melts were cooled under a load, which was chosen to bring six trial glasses near their measured densities. So fast a quench leaves more disorder than a real glass has, and the composition may really crystallise or unmix.", "cells": 6, "density": {"method": "The volume that VASP's r²SCAN+rVV10 gave after the learned potential's quench.", "known_error": "It was about 4% under the measured density in 32 chalcogenide glasses and films.", "g_per_cm3": 4.92}, "thermal_conductivity": {"method": "Calculated by the harmonic theory of Allen and Feldman, in r²SCAN+rVV10 without spin, by our plane-wave PAW DFT code. That relaxed each cell's atoms again at its volume, to 0.003 eV/Å, and found its force constants by perturbation theory, at 300 eV and Γ. They were interpolated to 4×4×4 wavevectors, with the long-ranged forces of the Born charges. Those forces are left out in cells 1, 2, 4, 5 and 6, where the filled and empty levels at that k-point, which may be a defect's, lie within 0.5 eV, and the levels there are smeared by 0.05 eV. A mode's diffusivity sums its couplings to the others by the heat flux, and we gave that sum's delta function a Gaussian's standard deviation of 0.42 to 0.44 meV, which is four spacings of the lower half of the modes. The modes have Bose–Einstein statistics, and the structure is frozen at every temperature. Anharmonicity, the long free paths of sound waves, any electrons' heat and a film's interfaces are left out.", "known_error": "It usually reads low, and it failed its check on changes. For about 35 chalcogenide glasses and films at room temperature, it gave a median of about 0.75 of the measured value, and 0.6 to 1.15 for eight in ten. Most bulk selenides read about 0.7, as did Ge₂Sb₂Te₅, the best-measured film, while one laboratory's films and two Te-rich glasses mostly read high. It followed the changes among bulk Ge–Ga–Se glasses, but among like tellurides it did worse than assuming none. Other temperatures are unchecked, and many such glasses soften or crystallise below 600 K.", "numerical_tests": "In tests on about ten chalcogenide cells, another k-point moved the value at 300 K by up to 4%, and the recommended 500 eV by about 1% at most. Leaving out the Born charges' forces lowered it by 2 to 6%. VASP's force constants, with our own sum, gave 7% more in one cell. Twice the atoms moved GeSe₂'s by −1 ± 3%.", "at_300_k_w_per_m_k": 0.163, "its_standard_error_over_the_cells": 0.006, "by_cell_at_300_k_w_per_m_k": {"1": 0.184, "2": 0.177, "3": 0.142, "4": 0.158, "5": 0.159, "6": 0.155}, "thermal_diffusivity_at_300_k_mm2_per_s": 0.121, "by_temperature_w_per_m_k": {"100 K": 0.145, "150 K": 0.155, "200 K": 0.159, "250 K": 0.161, "300 K": 0.163, "400 K": 0.164, "500 K": 0.165, "600 K": 0.165}}, "minimum_thermal_conductivity": {"method": "Cahill and Pohl's formula, for comparison, with the speeds of sound from Voigt's averages of VASP's r²SCAN+rVV10 elastic constants. For those a learned potential proposed how the ions follow a strain.", "known_error": "It reads high. For about 35 chalcogenides, the value at 300 K was a median 1.3 times the measured one, and 1.1 to 2.1 for eight in ten. Such cells' Young's moduli average about 14% under the measured ones, so the speeds are probably a little low.", "longitudinal_and_transverse_speeds_km_per_s": [2.58, 1.42], "at_300_k_w_per_m_k": 0.31, "at_high_temperature_w_per_m_k": 0.32}, "thermodynamics": {"method": "Our harmonic sums over the same r²SCAN+rVV10 modes of our DFT code, at constant volume.", "known_error": "They weren't checked against measurements. They leave out anharmonicity, expansion, the glass transition and the configurational entropy.", "heat_capacity_j_per_g_k": {"100 K": 0.2, "150 K": 0.238, "200 K": 0.257, "250 K": 0.267, "300 K": 0.274, "400 K": 0.28, "500 K": 0.284, "600 K": 0.285}, "vibrational_entropy_at_300_k_j_per_k_and_mole_of_atoms": 40.8, "zero_point_energy_mev_per_atom": 27.4}, "vibrations": {"method": "Our sums over the same harmonic r²SCAN+rVV10 modes and Allen–Feldman diffusivities of our DFT code, with the cells pooled. A participation ratio is 1 where all atoms share a mode's energy equally.", "known_error": "They weren't checked against measurements. In four cells of various glasses, VASP's wavenumbers agreed within about 5 cm⁻¹ (root mean square). So small a cell describes the lowest band poorly, and overstates a localised mode's participation ratio.", "columns": ["per cent of the modes", "their mean diffusivity in mm²/s", "per cent of the conductivity at 300 K", "their mean participation ratio at Γ", "per cent of the infrared intensity at Γ, by the Born charges of cell 3"], "by_wavenumber_per_cm": {"0 to 50": [15.9, 0.32, 44.6, 0.41, 2.2], "50 to 100": [23.8, 0.162, 33.6, 0.4, 9.0], "100 to 150": [20.0, 0.066, 11.3, 0.27, 11.0], "150 to 200": [15.4, 0.037, 4.8, 0.19, 5.4], "200 to 250": [3.8, 0.028, 0.8, 0.05, 7.4], "250 to 300": [9.8, 0.045, 3.3, 0.1, 42.4], "300 to 350": [8.1, 0.027, 1.6, 0.08, 15.3], "350 to 400": [2.8, 0.003, 0.1, 0.04, 5.0], "400 to 450": [0.3, 0.003, 0.0, 0.03, 2.2]}}, "run_times": ["r²SCAN+rVV10 relaxation, perturbation theory and Allen–Feldman sums in our DFT code, 5 runs (100 atoms): 623 to 777 s each on 16 vCPUs (AMD EPYC).", "r²SCAN+rVV10 relaxation, perturbation theory with a field and Allen–Feldman sums in our DFT code (100 atoms): 758 s on 16 vCPUs (AMD EPYC)."]}